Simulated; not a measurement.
{"material": "amorphous SiO₂/largely crystalline HfO₂ with an oxide layer of 50% Sr and 50% Y", "family": "dipole layers between amorphous silica and largely crystalline hafnia", "design": {"dopant": "Sr", "codopant": "Y", "share": 50}, "added_cations_1e14_per_cm2": {"Sr": 3.63, "Y": 3.63}, "method": "Learned potentials made this structure. NEP89 quenched the two films, and PET-MAD relaxed them, and then, with every mass set to 25 u, melted the middle of the stack at 5000 K, held it at 3200 K for 4.5 ps, cooled it to 1400 K in 9 ps and then to 100 K, and relaxed it. r²SCAN at 500 eV (PAW, Γ point, dipole correction) then relaxed it for up to 12 steps, towards 0.12 eV/Å. Atoms tagged 0 stayed where the potentials put them, and those tagged 2 moved as one body. The undoped stacks' and crystalline oxides' values were calculated beforehand in the DFT code, with the same PAW files. A threshold shift is the vacuum step of a blank, which is the same stack with a layer of HfO₂, less this stack's.", "check_against_measurements": "This method missed its check: for six elements, differences between mean shifts were 0.32 V off, where 0.25 was allowed and predicting no change gives 0.44. That supports a large change's direction, and not its size. The other quantities are unchecked. Measured with Sr alone, in other stacks: the most negative of five caps of unknown dose (Kirsch et al., Applied Physics Letters, 2008), whose shifts were 0.25 to 0.6 V in size (Sivasubramani et al., VLSI Symposium 2007). Measured with Y alone, in other stacks: −0.14 V for 0.1 nm of its oxide, and −0.22 V for 0.7 nm (Zheng et al., IEEE Transactions on Electron Devices, 2022).", "limits": "There is no silicon channel, gate metal or fixed charge, and the layer was put at the interface by hand. The potentials have no explicit long-range electrostatics. PET-MAD's energies favour large dipoles more than r²SCAN's do, so it probably exaggerates differences between layers. The slab's free faces can set its gap. The melt's height is fixed by an assumed volume for each oxide, which the added thickness mostly repeats.", "note": "This is one small glass. Its step scatters from glass to glass by 0.6 to 1.2 V, depending on the layer, so only the mean of many is a prediction. A state's shares are as the DFT code divides it among the atoms, and another division would give other shares.", "zero_of_the_shifts": "The blank only adds HfO₂ to HfO₂, which should shift nothing, yet its vacuum step lies 0.26 ± 0.05 V from that of the stack with no layer, for an unknown cause. So the zero of these shifts is unsure by about that much, and those from the blank were mostly more negative than the measured ones.", "threshold_shift_of_all_cells_V": {"mean": -0.611, "standard_error": 0.078, "cells": 128, "mean_from_the_stack_with_no_layer": -0.346}, "r2SCAN": {"vacuum_step_hafnia_less_silica_eV": -1.279, "slab_gap_eV": 4.223, "highest_filled_state_shares": {"O": 0.93, "Si": 0.0, "Hf": 0.01, "Sr": 0.01, "Y": 0.05}, "lowest_empty_state_shares": {"O": 0.4, "Si": 0.0, "Hf": 0.6, "Sr": 0.0, "Y": 0.0}, "threshold_shift_V": 0.512, "largest_force_left_eV_per_angstrom": 0.056, "dopants": {"Sr": {"effective_coordination_number": 5.17, "oxygen_bond_angstrom": 2.505, "share_of_its_oxygens_on_Si": 0.45, "share_of_its_oxygens_on_Hf": 0.45}, "Y": {"effective_coordination_number": 5.22, "oxygen_bond_angstrom": 2.28, "share_of_its_oxygens_on_Si": 0.22, "share_of_its_oxygens_on_Hf": 0.67}}, "Si_O_Si_bridges": 45, "oxygens_on_one_Si": 6, "O_O_bonds": 0}, "structure_from_the_learned_potentials": {"cell_angstrom": [10.5, 10.5, 29.0], "elements": "O Si Si O O Si Si O O Si O O O O O O Si Si O O O O O Si O O O O O Si O O Si Si Si O O O O O Si O Si O O Si O Si O O O O O O Si Si Si O Si O Si O O O O O Si Si Si O O O O O Hf O O O O O Hf O Hf O Hf O O O O Hf O O O O O Hf O Hf Hf O Hf O O Hf Hf O O O O Hf O O Hf O O Hf Hf O Hf Hf O Hf Hf O O O Hf O O O O Hf O Hf O O Hf Hf O O O O O O Sr Y O Sr O O Y O Y O O O Sr Y Sr O O O", "tags": "100010010110110111110011000011111010011100101100100110011100101100100111222212212121221211222221122221211212112212211212111111212112211222111111111111111111111111", "positions_angstrom": [[1.449, 3.186, 10.751], [0.858, 0.258, 6.473], [0.683, 7.931, 6.125], [0.767, 7.976, 7.755], [5.401, 3.291, 11.747], [5.648, 7.048, 6.379], [1.409, 3.101, 6.538], [1.295, 7.575, 12.401], [6.904, 7.275, 5.327], [2.921, 0.508, 13.594], [10.294, 9.58, 11.961], [8.52, 2.298, 8.0], [3.644, 1.804, 12.854], [5.532, 0.683, 11.373], [2.857, 6.079, 7.845], [2.303, 10.12, 12.383], [1.412, 5.976, 12.024], [4.511, 1.932, 11.449], [9.056, 7.365, 11.178], [1.782, 8.939, 10.168], [10.346, 3.455, 6.28], [1.143, 9.414, 5.591], [1.77, 0.956, 14.644], [9.184, 8.967, 10.913], [4.306, 6.373, 5.724], [8.108, 4.556, 6.779], [7.948, 8.412, 7.412], [8.141, 2.042, 5.527], [7.801, 9.732, 11.349], [8.141, 2.978, 9.46], [7.727, 4.866, 11.614], [1.915, 5.999, 10.466], [5.218, 7.066, 11.257], [8.178, 8.204, 5.791], [6.219, 9.817, 10.919], [1.36, 10.481, 7.996], [1.685, 6.778, 5.597], [3.552, 1.892, 10.127], [6.211, 9.576, 9.344], [5.0, 6.339, 12.648], [8.206, 0.493, 6.081], [6.148, 6.028, 7.528], [7.07, 3.395, 12.038], [6.993, 0.261, 7.176], [0.03, 5.118, 11.886], [1.344, 9.036, 11.746], [1.627, 2.932, 8.125], [8.802, 3.104, 6.604], [9.842, 9.324, 9.468], [5.395, 8.51, 7.109], [6.852, 3.969, 9.03], [9.555, 3.608, 9.943], [4.24, 6.836, 9.997], [9.749, 0.4, 6.595], [2.838, 5.842, 6.251], [2.489, 3.027, 9.547], [8.06, 6.168, 10.665], [6.653, 6.919, 10.564], [6.639, 9.308, 7.844], [1.596, 1.596, 5.905], [10.459, 3.556, 11.33], [2.412, 4.269, 5.965], [5.29, 8.695, 11.656], [7.589, 2.32, 10.857], [9.667, 7.594, 5.602], [8.064, 9.692, 5.086], [3.128, 5.831, 9.419], [0.899, 9.18, 8.846], [7.376, 5.182, 8.096], [8.428, 5.942, 9.086], [9.991, 2.547, 12.436], [3.527, 4.269, 9.448], [4.654, 6.581, 22.103], [4.324, 8.331, 23.914], [3.175, 10.081, 23.488], [7.132, 4.831, 23.867], [6.101, 3.085, 18.244], [9.577, 8.334, 23.911], [7.175, 10.084, 21.908], [1.043, 4.796, 20.152], [0.511, 1.331, 22.381], [6.159, 1.486, 16.204], [5.768, 4.83, 22.389], [8.408, 8.396, 19.765], [3.178, 3.081, 23.485], [1.88, 4.836, 23.864], [3.744, 6.426, 18.885], [7.181, 6.575, 21.906], [5.717, 4.708, 16.238], [7.323, 10.102, 19.792], [4.651, 3.081, 22.094], [4.65, 10.084, 22.103], [9.902, 6.585, 22.098], [1.879, 1.331, 23.854], [9.576, 4.836, 23.914], [1.794, 10.158, 19.739], [3.636, 3.546, 18.845], [8.431, 6.582, 23.491], [5.766, 1.333, 22.392], [9.574, 1.327, 23.909], [8.429, 3.082, 23.496], [3.242, 1.321, 17.096], [1.926, 3.085, 21.901], [1.997, 2.893, 19.818], [5.097, 4.901, 18.155], [7.181, 3.082, 21.909], [0.688, 1.328, 20.303], [9.902, 3.085, 22.105], [8.506, 1.291, 19.773], [9.679, 1.315, 18.016], [9.895, 10.081, 22.093], [7.135, 8.331, 23.859], [10.013, 4.774, 18.219], [1.926, 10.078, 21.9], [1.93, 6.581, 21.901], [7.444, 3.107, 19.808], [7.616, 6.518, 19.714], [4.32, 1.336, 23.913], [4.879, 8.202, 18.526], [3.178, 6.58, 23.489], [0.709, 10.423, 18.031], [4.655, 1.615, 18.466], [1.932, 6.6, 19.68], [6.196, 6.669, 18.227], [3.209, 1.164, 19.847], [8.258, 10.217, 17.734], [0.516, 4.835, 22.386], [1.417, 8.108, 15.898], [1.882, 8.333, 23.858], [8.711, 4.75, 20.032], [0.926, 8.306, 20.193], [8.429, 10.081, 23.49], [7.132, 1.336, 23.868], [6.669, 10.159, 16.45], [5.862, 8.396, 20.277], [4.322, 4.827, 23.908], [0.515, 8.335, 22.383], [5.764, 8.332, 22.389], [0.976, 6.284, 18.013], [5.99, 1.449, 20.288], [6.087, 4.849, 20.12], [2.736, 4.339, 15.827], [9.647, 1.631, 16.069], [5.707, 10.222, 18.454], [9.236, 0.809, 13.737], [7.338, 3.252, 16.029], [5.051, 8.744, 16.534], [4.336, 4.333, 13.984], [3.918, 10.055, 14.417], [8.6, 3.188, 17.977], [1.487, 2.654, 16.109], [7.433, 9.551, 14.79], [1.394, 5.955, 15.481], [7.238, 3.096, 13.618], [2.187, 5.419, 13.318], [8.754, 6.279, 18.016], [5.482, 8.246, 14.131], [2.713, 9.752, 16.312], [9.976, 8.3, 17.622], [0.74, 2.864, 18.223], [3.027, 9.017, 18.588], [10.383, 4.55, 16.214]]}, "structure_after_r2SCAN": {"cell_angstrom": [10.5, 10.5, 29.0], "elements": "O Si Si O O Si Si O O Si O O O O O O Si Si O O O O O Si O O O O O Si O O Si Si Si O O O O O Si O Si O O Si O Si O O O O O O Si Si Si O Si O Si O O O O O Si Si Si O O O O O Hf O O O O O Hf O Hf O Hf O O O O Hf O O O O O Hf O Hf Hf O Hf O O Hf Hf O O O O Hf O O Hf O O Hf Hf O Hf Hf O Hf Hf O O O Hf O O O O Hf O Hf O O Hf Hf O O O O O O Sr Y O Sr O O Y O Y O O O Sr Y Sr O O O", "tags": "100010010110110111110011000011111010011100101100100110011100101100100111222212212121221211222221122221211212112212211212111111212112211222111111111111111111111111", "positions_angstrom": [[1.489, 3.188, 10.736], [0.858, 0.258, 6.473], [0.683, 7.931, 6.125], [0.767, 7.976, 7.755], [5.43, 3.331, 11.585], [5.648, 7.048, 6.379], [1.409, 3.101, 6.538], [1.356, 7.547, 12.394], [6.904, 7.275, 5.327], [2.975, 0.564, 13.414], [10.331, 9.54, 11.951], [8.52, 2.298, 8.0], [3.658, 1.88, 12.69], [5.566, 0.714, 11.31], [2.857, 6.079, 7.845], [2.352, 10.13, 12.245], [1.426, 5.957, 11.943], [4.553, 1.967, 11.314], [9.045, 7.384, 11.157], [1.784, 8.875, 10.14], [10.346, 3.455, 6.28], [1.143, 9.414, 5.591], [1.816, 1.028, 14.445], [9.203, 8.98, 10.896], [4.306, 6.373, 5.724], [8.108, 4.556, 6.779], [7.948, 8.412, 7.412], [8.141, 2.042, 5.527], [7.836, 9.765, 11.325], [8.169, 2.993, 9.44], [7.75, 4.899, 11.547], [1.864, 6.017, 10.377], [5.238, 7.093, 11.187], [8.178, 8.204, 5.791], [6.253, 9.838, 10.907], [1.36, 10.481, 7.996], [1.685, 6.778, 5.597], [3.594, 1.888, 9.999], [6.23, 9.571, 9.341], [5.035, 6.332, 12.558], [8.206, 0.493, 6.081], [6.148, 6.028, 7.528], [7.076, 3.435, 11.931], [6.993, 0.261, 7.176], [0.028, 5.134, 11.828], [1.38, 9.005, 11.716], [1.627, 2.932, 8.125], [8.802, 3.104, 6.604], [9.848, 9.356, 9.457], [5.395, 8.51, 7.109], [6.852, 3.969, 9.03], [9.591, 3.616, 9.893], [4.205, 6.89, 9.974], [9.749, 0.4, 6.595], [2.838, 5.842, 6.251], [2.512, 3.04, 9.514], [8.067, 6.198, 10.604], [6.648, 6.921, 10.449], [6.639, 9.308, 7.844], [1.596, 1.596, 5.905], [10.489, 3.571, 11.278], [2.412, 4.269, 5.965], [5.343, 8.702, 11.633], [7.637, 2.32, 10.825], [9.667, 7.594, 5.602], [8.064, 9.692, 5.086], [3.127, 5.848, 9.404], [0.899, 9.18, 8.846], [7.376, 5.182, 8.096], [8.46, 5.944, 9.042], [10.023, 2.577, 12.391], [3.544, 4.293, 9.462], [4.725, 6.837, 21.733], [4.395, 8.586, 23.544], [3.246, 10.337, 23.118], [7.204, 5.087, 23.497], [6.194, 3.356, 17.852], [9.648, 8.59, 23.541], [7.247, 10.34, 21.538], [1.117, 5.058, 19.762], [0.583, 1.587, 22.011], [6.177, 1.705, 15.915], [5.84, 5.086, 22.019], [8.452, 8.636, 19.354], [3.25, 3.336, 23.115], [1.952, 5.092, 23.494], [3.779, 6.617, 18.529], [7.252, 6.831, 21.536], [5.824, 4.976, 15.864], [7.38, 10.344, 19.429], [4.723, 3.337, 21.725], [4.721, 10.339, 21.733], [9.974, 6.84, 21.728], [1.95, 1.587, 23.484], [9.647, 5.092, 23.544], [1.824, 10.394, 19.401], [3.746, 3.753, 18.538], [8.503, 6.837, 23.121], [5.838, 1.589, 22.022], [9.645, 1.583, 23.539], [8.501, 3.338, 23.126], [3.31, 1.55, 16.763], [1.997, 3.341, 21.531], [2.087, 3.134, 19.458], [5.122, 5.132, 17.757], [7.253, 3.337, 21.54], [0.727, 1.58, 19.918], [9.973, 3.341, 21.736], [8.56, 1.533, 19.465], [9.768, 1.555, 17.744], [9.967, 10.337, 21.723], [7.206, 8.586, 23.49], [10.095, 5.02, 17.911], [1.997, 10.334, 21.531], [2.002, 6.836, 21.531], [7.501, 3.361, 19.455], [7.661, 6.753, 19.344], [4.392, 1.591, 23.544], [4.908, 8.393, 18.236], [3.249, 6.836, 23.119], [0.779, 10.626, 17.664], [4.732, 1.871, 18.106], [1.974, 6.902, 19.31], [6.23, 6.898, 17.864], [3.251, 1.376, 19.459], [8.272, 10.509, 17.402], [0.588, 5.091, 22.017], [1.424, 8.343, 15.566], [1.954, 8.589, 23.488], [8.78, 5.011, 19.697], [0.924, 8.566, 19.867], [8.501, 10.336, 23.12], [7.203, 1.591, 23.499], [6.64, 10.374, 16.166], [5.943, 8.623, 19.933], [4.394, 5.083, 23.538], [0.587, 8.59, 22.013], [5.835, 8.588, 22.019], [0.999, 6.579, 17.662], [6.042, 1.724, 19.912], [6.145, 5.096, 19.749], [2.878, 4.594, 15.765], [9.736, 1.867, 15.8], [5.726, 10.438, 18.144], [9.326, 0.795, 13.64], [7.433, 3.465, 15.76], [5.03, 8.938, 16.291], [4.415, 4.341, 13.847], [4.015, 10.148, 14.216], [8.706, 3.417, 17.686], [1.532, 2.883, 15.772], [7.481, 9.625, 14.608], [1.51, 6.177, 15.264], [7.214, 3.176, 13.502], [2.244, 5.344, 13.174], [8.791, 6.481, 17.639], [5.564, 8.17, 14.082], [2.726, 9.943, 16.082], [9.941, 8.541, 17.186], [0.835, 3.098, 17.872], [3.02, 9.129, 18.339], [10.493, 4.767, 15.901]]}, "run_times": ["melt and quench of 2 cells with the learned potential PET-MAD, 64 runs (162 atoms): 1,998 to 7,492 s each on 4 vCPUs (AMD EPYC, Intel Xeon).", "r²SCAN relaxation, 128 runs (162 atoms): 122 to 1,138 s each on 16 vCPUs (AMD EPYC, Intel Xeon).", "HSE06 single point, 4 runs (162 atoms): 464 to 1,174 s each on 16 vCPUs (AMD EPYC, Intel Xeon)."]}